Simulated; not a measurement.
{"formula": "Na2NpTaN4", "space_group": "P2/m", "property": "band gap", "method": {"name": "HSE06, without phonons or spin–orbit coupling", "program": "dft", "known_error": "We have no test on such magnets, and in our tests on four magnetic dioxides of actinides HSE06 missed the measured gap by 0.3 eV on average."}, "notes": ["Whether the gap is direct is judged in the zone of the magnetic cell, which is twice as large as the crystal's primitive cell and folds its bands.", "Spin–orbit coupling, which is left out, splits the 5f bands of neptunium, and may change this gap markedly.", "The remaining notes are on the crystal's structure and ground state.", "A partly filled 5f shell has several states in r²SCAN, and a calculation can end in one that is up to 0.1 eV per atom above the lowest, with another gap and another ranking of the magnetic orders.", "The ground state's moments on neptunium are the spins alone, without the orbital moments that spin–orbit coupling brings. The real moments on neptunium, and their order, may be quite different, or they may vanish.", "r²SCAN puts the filled 5f levels of neptunium too high and the empty ones too low, so the real gap may be much wider than r²SCAN's.", "r²SCAN can choose the wrong magnetic order, or give one to a crystal that really has none."], "structure": {"cell": {"a": 5.693, "b": 3.286, "c": 5.933, "beta": 107.67}, "sites": [["Na", "1a", 0, 0, 0], ["Na", "1e", 0.5, 0.5, 0], ["Np", "1f", 0, 0.5, 0.5], ["Ta", "1g", 0.5, 0, 0.5], ["N", "2m", 0.2519, 0, 0.6937], ["N", "2n", 0.278, 0.5, 0.3123]], "relaxed_in": "r²SCAN", "starting_structure": "a calculated one from the Alexandria database"}, "values": {"band_gap_eV": 1.97, "gap_type": "indirect", "least_direct_gap_eV": 2.26, "band_gap_with_spin_orbit_eV": null}, "ground_state": {"method": "r²SCAN", "program": "dft", "energy_above_hull_meV_per_atom": null, "band_gap_eV": 0.48, "band_gap_with_spin_orbit_eV": 0.44, "magnetic_order": "antiferromagnetic"}, "notes_on_the_results": {"notes": ["HSE06 with spin–orbit coupling isn't set up here for magnets. The change that the coupling makes in r²SCAN would leave a gap of 1.93 eV, but what it does to this partly filled shell there needn't hold in HSE06.", "The remaining notes are on the crystal's structure and ground state.", "A run with spin–orbit coupling can settle in several states, so it was started both afresh and from the saved density of a run without the coupling. The start from the density gives the values with the coupling, since it ended 61 meV per Np atom below the fresh start, which had no gap, or one under 0.05 eV. These starts can't rule out a still lower state. Each run that read the density was on the DFT code, and its time includes a repeat of the run that saved it."]}, "run_times": {"this_property": ["HSE06 single point with band energies, 2 runs (16 atoms, 40 k-points, bands at 6 k-points, spin-polarised): 4.5 to 7.3 min each on 16 vCPUs (Intel Xeon).", "PBEsol+U single point, 2 runs (16 atoms, 18 k-points, spin-polarised): 17 to 23 s each on 4 vCPUs (Intel Xeon).", "PBEsol+U search for the lowest filling of the orbitals (16 atoms, 18 k-points, spin-polarised, light settings): 82 s on 4 vCPUs (Intel Xeon).", "Together these used 3.3 vCPU-hours."]}}